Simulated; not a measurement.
{"material": "Al on InGaP₂(110)", "family": "semiconductors under one contact", "design": {"semiconductor": "InGaP2", "face": "(110)", "contact": "Al"}, "name": "Al on InGaP₂(110)", "semiconductor": "InGaP2", "semiconductor_face": "(110)", "contact": "Al", "contact_structure": "fcc", "contact_space_group": "Fm-3m", "spin": "none, so any magnetic order is left out", "terminating_element": null, "segregated_element": null, "method": "Periodic cells of alternating semiconductor and contact, each with two interfaces and its own orientation of the contact, which takes the strain. The learned potential PET-MAD chose each cell's endings and arrangement. Our DFT code then relaxed all but the semiconductor's middle in r²SCAN (PAW, 480 eV). A barrier joins r²SCAN's Fermi level to the bulk's HSE06 band edges through the electrostatic potential in that middle, with spin–orbit coupling in the valence edge. It and the interface energy are means of the cell's two interfaces. The interface energy is against the bulk semiconductor and the strained contact, whose strain energy is the learned potential's, at the chemical potentials given, which are in the middle of any range that is left free, and against the pure element for any added atoms. That with no reservoir has each cell at the potentials that favour it least, of those that the two crystals allow with the difference between the two mixed elements held as given. A relaxation has settled once its forces are under 0.12 eV/Å and the next step promises under 0.03 eV, or once they are under 0.35 eV/Å and two steps have gained under 0.03 eV.", "check_against_measurements": {"summary": "The calculated electron barriers were compared with 84 published values, for cleanly laid metals and a few silicides on 16 semiconductors, and their difference between two semiconductors under one contact was 0.42 eV off (root mean square), or 0.38 eV without two partly finished cases. Diamond, SiC, GaN and ZnO were then set aside, as their barriers had been 0.6 to 1.2 eV off in separate checks of changing the contact, and on the other eleven it was 0.30 eV off, against 0.58 eV for predicting none, with barriers that were 0.16 eV too low on average, and nearly 0.4 eV on ZnS, ZnTe and CdTe. The difference between two contacts on one III–V crystal was worse than predicting none, and so was that between two nitrides or other such compounds on Si or Ge. On Ge, counting a later comparison, six of the seven contacts that were calculated under 0.35 eV measure 0.49 to 0.60. The ordered alloys, InAs, GaSb, AlSb, AlP, BP, BAs, BeTe, CdSe, the polar faces of CdS, compound contacts on any of these but Si and Ge, hole barriers, interface energies and the effect of changing the face are unchecked.", "properties": {"electron barrier": {"bar": "missed, with an error in a change of 0.42 eV, against a bar of 0.40 and 1.50 for predicting no change, once two partly finished cases are counted", "least_change_taken_as_resolved": "0.45 eV"}}, "failed": {"a barrier's change between two contacts on one III–V crystal": "an error in a change of 0.22 eV, against a bar of 0.40 and 0.17 for predicting no change", "a barrier's change between two nitrides or other such compounds on Si or Ge": "an error in a change of 0.36 eV, against a bar of 0.40 and 0.26 for predicting no change"}}, "notes": ["every interface is clean and at 0 K; the search lets the outer 3 to 4 Å of each crystal mix, which for a reactive metal can take up most or all of the contact, as that may be only 11 Å thick", "the search is short and can miss the lowest arrangement, and the barriers have no image lowering or band bending", "the k-mesh is shifted to leave out the zone's centre, so states at a band's very edge aren't sampled; a negative barrier means that the Fermi level lies in the band, and its size is rough", "VASP supplied the band edges' small steps from the k-mesh to the true extrema, and the spin–orbit shift", "the two mixed elements' chemical potentials differ as the energies of formation of InP and GaP do, or as nearly as the contact allows", "InGaP₂ is an ordered crystal, which stands for the alloy with equal parts"], "caution": "Some of these results are doubtful; see the notes after them.", "electron_barrier_eV": 0.83, "hole_barrier_eV": 0.9, "hse06_band_gap_eV": 1.73, "interface_energy_J_per_m2": 0.24, "interface_energy_with_no_reservoir_J_per_m2": 0.5, "values_are": "means over the cells", "cells_without_a_result": 0, "barrier_standard_error_eV": 0.08, "barrier_standard_error_is": "from the 0.14 eV by which such a contact's cells usually scatter", "chemical_potentials_against_the_elements_eV": {"In": -0.35, "Ga": -0.64, "P": -0.35, "Al": 0.0}, "cells": [{"contact_face": "(110)", "contact_strains_percent": [1.2, 0.2], "area_angstrom2": 45.7, "formula": "Al34Ga12In10P28", "electron_barrier_eV": 0.87, "hole_barrier_eV": 0.87, "interface_energy_J_per_m2": 0.17, "rough_electron_barriers_at_the_semiconductors_upper_and_lower_faces_from_the_field_in_its_middle_eV": [0.81, 0.92], "k_mesh": [4, 4, 1], "largest_force_eV_per_angstrom": 0.027, "relaxation_settled": true, "thickest_mixed_layer_angstrom": 1.9, "contact_atoms": 34, "contact_atoms_over_3.6_angstrom_from_the_semiconductors": 20, "structure_from_the_learned_potential": {"lattice_angstrom": [[4.002, 5.714, 0.0], [-4.002, 5.714, 0.0], [1.234, -0.36, 38.312]], "species": ["Al", "Al", "Al", "Al", "Al", "Al", "Al", "Al", "P", "Al", "Al", "Al", "P", "P", "P", "P", "Ga", "Ga", "In", "In", "P", "P", "Ga", "P", "Ga", "P", "P", "In", "P", "In", "Ga", "P", "Ga", "P", "P", "In", "P", "In", "Ga", "P", "Ga", "P", "P", "In", "P", "In", "Ga", "P", "Ga", "P", "P", "P", "In", "In", "Ga", "Ga", "P", "P", "P", "P", "Al", "Al", "P", "Al", "Al", "Al", "Al", "Al", "Al", "Al", "Al", "Al", "Al", "Al", "Al", "Al", "Al", "Al", "Al", "Al", "Al", "Al", "Al", "Al"], "cartesian_positions_angstrom": [[2.769, 7.563, -16.526], [-1.171, 4.75, -16.386], [-1.18, 7.544, -16.231], [2.682, 4.823, -16.011], [0.9, 9.054, -15.132], [0.58, 3.079, -14.975], [2.062, 6.94, -14.076], [-0.073, 5.491, -13.906], [-1.976, 7.109, -13.837], [0.214, 11.229, -13.752], [2.031, 8.509, -11.951], [-1.978, 8.556, -11.896], [-0.001, 4.187, -11.86], [0.041, 9.876, -11.784], [2.011, 7.014, -10.095], [-1.996, 7.028, -10.079], [0.008, 5.688, -9.983], [0.002, 11.404, -9.951], [2.007, 8.547, -8.039], [-1.996, 8.559, -8.024], [0.002, 4.402, -7.989], [0.01, 10.112, -7.971], [4.002, 5.714, -6.003], [-2.001, 7.021, -6.003], [0.0, 5.714, -6.003], [2.001, 7.021, -6.003], [0.0, 10.119, -4.002], [2.001, 2.857, -4.002], [0.0, 4.406, -4.002], [-2.001, 2.857, -4.002], [4.002, 5.714, -2.001], [-2.001, 7.021, -2.001], [0.0, 5.714, -2.001], [2.001, 7.021, -2.001], [0.0, 10.119, 0.0], [2.001, 2.857, 0.0], [0.0, 4.406, 0.0], [-2.001, 2.857, 0.0], [4.002, 5.714, 2.001], [-2.001, 7.021, 2.001], [0.0, 5.714, 2.001], [2.001, 7.021, 2.001], [0.0, 10.119, 4.002], [2.001, 2.857, 4.002], [0.0, 4.406, 4.002], [-2.001, 2.857, 4.002], [4.002, 5.714, 6.003], [-2.001, 7.021, 6.003], [0.0, 5.714, 6.003], [2.001, 7.021, 6.003], [0.001, 10.107, 7.976], [-0.009, 4.394, 7.975], [-2.005, 8.57, 7.988], [1.996, 8.526, 8.082], [0.0, 5.685, 9.957], [-0.02, 11.399, 9.959], [-2.01, 7.001, 9.986], [1.992, 7.008, 10.188], [-0.022, 4.129, 11.762], [-0.006, 9.845, 11.767], [-2.015, 8.511, 11.778], [1.986, 8.509, 12.074], [-2.012, 7.052, 13.626], [-0.366, 5.307, 13.809], [0.368, 10.993, 13.831], [-1.997, 3.036, 14.796], [1.998, 5.909, 14.883], [2.024, 3.083, 15.228], [-0.084, 4.378, 16.291], [0.112, 10.094, 16.33], [0.053, 7.226, 16.357], [-0.025, 1.512, 16.318], [-1.982, 5.806, 17.734], [-1.974, 8.621, 17.864], [2.022, 5.728, 17.706], [2.018, 8.642, 17.699], [0.008, 1.497, 19.098], [0.011, 4.338, 19.122], [0.045, 7.196, 19.139], [0.016, 10.074, 19.195], [1.982, 8.634, 20.503], [-1.976, 5.747, 20.602], [-1.896, 8.614, 20.654], [2.01, 5.751, 20.568]]}, "structure_relaxed_in_r2scan": {"lattice_angstrom": [[4.002, 5.714, 0.0], [-4.002, 5.714, 0.0], [1.151, -0.346, 38.116]], "species": ["Al", "Al", "Al", "Al", "Al", "Al", "Al", "Al", "P", "Al", "Al", "Al", "P", "P", "P", "P", "Ga", "Ga", "In", "In", "P", "P", "Ga", "P", "Ga", "P", "P", "In", "P", "In", "Ga", "P", "Ga", "P", "P", "In", "P", "In", "Ga", "P", "Ga", "P", "P", "In", "P", "In", "Ga", "P", "Ga", "P", "P", "P", "In", "In", "Ga", "Ga", "P", "P", "P", "P", "Al", "Al", "P", "Al", "Al", "Al", "Al", "Al", "Al", "Al", "Al", "Al", "Al", "Al", "Al", "Al", "Al", "Al", "Al", "Al", "Al", "Al", "Al", "Al"], "cartesian_positions_angstrom": [[2.86, 7.558, -16.507], [-1.102, 4.706, -16.425], [-1.078, 7.525, -16.242], [2.829, 4.722, -16.177], [0.967, 9.072, -15.1], [0.749, 3.11, -15.035], [1.998, 6.882, -14.095], [-0.144, 5.443, -13.926], [-2.039, 7.083, -13.791], [0.158, 11.228, -13.728], [1.993, 8.508, -11.966], [-2.03, 8.545, -11.876], [-0.045, 4.189, -11.855], [-0.004, 9.863, -11.78], [1.984, 7.022, -10.099], [-2.027, 7.029, -10.06], [-0.02, 5.694, -9.99], [-0.027, 11.401, -9.957], [1.994, 8.542, -8.046], [-2.013, 8.558, -8.021], [-0.014, 4.409, -7.988], [-0.005, 10.113, -7.968], [4.002, 5.714, -6.003], [-2.001, 7.021, -6.003], [0.0, 5.714, -6.003], [2.001, 7.021, -6.003], [0.0, 10.119, -4.002], [2.001, 2.857, -4.002], [0.0, 4.406, -4.002], [-2.001, 2.857, -4.002], [4.002, 5.714, -2.001], [-2.001, 7.021, -2.001], [0.0, 5.714, -2.001], [2.001, 7.021, -2.001], [0.0, 10.119, 0.0], [2.001, 2.857, 0.0], [0.0, 4.406, 0.0], [-2.001, 2.857, 0.0], [4.002, 5.714, 2.001], [-2.001, 7.021, 2.001], [0.0, 5.714, 2.001], [2.001, 7.021, 2.001], [0.0, 10.119, 4.002], [2.001, 2.857, 4.002], [0.0, 4.406, 4.002], [-2.001, 2.857, 4.002], [4.002, 5.714, 6.003], [-2.001, 7.021, 6.003], [0.0, 5.714, 6.003], [2.001, 7.021, 6.003], [0.0, 10.126, 7.989], [-0.009, 4.408, 7.982], [-2.004, 8.574, 7.991], [1.995, 8.535, 8.079], [0.006, 5.7, 9.972], [-0.016, 11.422, 9.983], [-2.003, 7.026, 10.0], [1.991, 7.04, 10.18], [-0.01, 4.16, 11.793], [-0.006, 9.9, 11.82], [-2.001, 8.541, 11.788], [1.987, 8.549, 12.062], [-1.968, 7.036, 13.612], [-0.326, 5.31, 13.854], [0.41, 10.992, 13.906], [-1.976, 2.975, 14.819], [2.002, 5.829, 15.065], [2.017, 3.041, 15.228], [-0.058, 4.333, 16.34], [0.075, 10.036, 16.38], [0.028, 7.184, 16.405], [-0.005, 1.498, 16.356], [-1.985, 5.779, 17.693], [-1.963, 8.577, 17.823], [2.015, 5.7, 17.734], [2.019, 8.612, 17.686], [0.011, 1.458, 19.006], [0.021, 4.312, 19.004], [0.044, 7.164, 19.088], [0.005, 10.036, 19.098], [1.999, 8.628, 20.358], [-1.972, 5.753, 20.391], [-1.922, 8.603, 20.455], [2.035, 5.726, 20.454]]}}, {"contact_face": "(100)", "contact_strains_percent": [1.2, -5.5], "area_angstrom2": 45.7, "formula": "Al38Ga12In12P28", "electron_barrier_eV": 0.76, "hole_barrier_eV": 0.97, "interface_energy_J_per_m2": 0.05, "k_mesh": [6, 4, 1], "largest_force_eV_per_angstrom": 0.074, "relaxation_settled": true, "thickest_mixed_layer_angstrom": 2.5, "contact_atoms": 38, "contact_atoms_over_3.6_angstrom_from_the_semiconductors": 18, "structure_from_the_learned_potential": {"lattice_angstrom": [[0.0, 5.714, 0.0], [-8.004, 0.0, 0.0], [1.31, -2.25, 40.613]], "species": ["Al", "Al", "Al", "Al", "Al", "Al", "In", "Al", "Al", "P", "Al", "P", "P", "Al", "P", "P", "Ga", "Ga", "In", "In", "P", "P", "Ga", "P", "Ga", "P", "P", "In", "P", "In", "Ga", "P", "Ga", "P", "P", "In", "P", "In", "Ga", "P", "Ga", "P", "P", "In", "P", "In", "Ga", "P", "Ga", "P", "P", "P", "In", "In", "Ga", "Ga", "P", "P", "Al", "P", "P", "Al", "P", "Al", "Al", "In", "Al", "Al", "Al", "Al", "Al", "Al", "Al", "Al", "Al", "Al", "Al", "Al", "Al", "Al", "Al", "Al", "Al", "Al", "Al", "Al", "Al", "Al", "Al", "Al"], "cartesian_positions_angstrom": [[-4.526, 5.823, -16.34], [-7.45, 5.818, -16.34], [-7.465, 3.013, -16.286], [-4.509, 3.012, -16.276], [-1.987, 1.743, -15.948], [-1.982, 4.459, -15.935], [-5.998, 1.449, -14.278], [-0.373, 5.403, -13.859], [-3.606, 5.399, -13.863], [-1.989, 1.384, -13.599], [-5.994, 2.825, -11.939], [0.012, 4.172, -11.843], [-3.996, 4.172, -11.845], [-1.992, 2.847, -11.788], [-5.995, 1.32, -10.108], [-1.993, 1.309, -10.014], [0.009, 5.703, -9.983], [-3.998, 5.703, -9.985], [-5.998, 2.834, -8.029], [-1.997, 2.863, -7.994], [-7.99, 4.406, -7.997], [-4.006, 4.406, -7.998], [-4.002, 0.0, -6.003], [-6.003, 1.308, -6.003], [0.0, 0.0, -6.003], [-2.001, 1.308, -6.003], [-4.002, 4.406, -4.002], [-6.003, 2.857, -4.002], [0.0, 4.406, -4.002], [-2.001, 2.857, -4.002], [-4.002, 0.0, -2.001], [-6.003, 1.308, -2.001], [0.0, 0.0, -2.001], [-2.001, 1.308, -2.001], [-4.002, 4.406, 0.0], [-6.003, 2.857, 0.0], [0.0, 4.406, 0.0], [-2.001, 2.857, 0.0], [-4.002, 0.0, 2.001], [-6.003, 1.308, 2.001], [0.0, 0.0, 2.001], [-2.001, 1.308, 2.001], [-4.002, 4.406, 4.002], [-6.003, 2.857, 4.002], [0.0, 4.406, 4.002], [-2.001, 2.857, 4.002], [-4.002, 0.0, 6.003], [-6.003, 1.308, 6.003], [0.0, 0.0, 6.003], [-2.001, 1.308, 6.003], [-4.002, 4.403, 7.997], [-8.011, 4.402, 7.996], [-6.007, 2.854, 8.007], [-2.005, 2.837, 8.016], [-4.033, 5.696, 9.989], [-7.992, 5.695, 9.988], [-6.012, 1.317, 10.049], [-2.009, 1.292, 10.066], [-2.015, 2.884, 11.797], [-4.032, 4.171, 11.851], [-8.002, 4.169, 11.847], [-6.016, 2.788, 11.884], [-6.022, 1.274, 13.732], [-7.645, 5.239, 13.974], [-4.399, 5.242, 13.978], [-2.018, 1.632, 14.105], [-6.027, 3.895, 15.905], [-3.381, 3.518, 16.037], [-0.674, 3.519, 16.029], [-6.017, 1.02, 16.11], [-3.368, 0.638, 16.258], [-0.667, 0.641, 16.259], [-7.348, 2.214, 18.119], [-4.686, 2.203, 18.138], [-2.021, 2.167, 18.205], [-7.332, 4.983, 18.165], [-4.697, 4.979, 18.168], [-2.02, 4.938, 18.144], [-6.009, 0.726, 20.196], [-3.356, 0.737, 20.205], [-0.676, 0.728, 20.168], [-6.006, 3.571, 20.245], [-3.353, 3.595, 20.256], [-0.673, 3.591, 20.211], [-4.679, 5.066, 22.3], [-2.0, 5.008, 22.244], [-7.351, 5.011, 22.252], [-4.676, 2.178, 22.353], [-1.995, 2.134, 22.228], [-7.361, 2.143, 22.212]]}, "structure_relaxed_in_r2scan": {"lattice_angstrom": [[0.0, 5.714, 0.0], [-8.004, 0.0, 0.0], [1.267, -2.297, 40.641]], "species": ["Al", "Al", "Al", "Al", "Al", "Al", "In", "Al", "Al", "P", "Al", "P", "P", "Al", "P", "P", "Ga", "Ga", "In", "In", "P", "P", "Ga", "P", "Ga", "P", "P", "In", "P", "In", "Ga", "P", "Ga", "P", "P", "In", "P", "In", "Ga", "P", "Ga", "P", "P", "In", "P", "In", "Ga", "P", "Ga", "P", "P", "P", "In", "In", "Ga", "Ga", "P", "P", "Al", "P", "P", "Al", "P", "Al", "Al", "In", "Al", "Al", "Al", "Al", "Al", "Al", "Al", "Al", "Al", "Al", "Al", "Al", "Al", "Al", "Al", "Al", "Al", "Al", "Al", "Al", "Al", "Al", "Al", "Al"], "cartesian_positions_angstrom": [[-4.489, 5.86, -16.337], [-7.491, 5.857, -16.314], [-7.417, 3.045, -16.301], [-4.477, 3.046, -16.279], [-1.96, 1.704, -15.946], [-1.978, 4.454, -15.964], [-5.98, 1.478, -14.299], [-0.42, 5.347, -13.874], [-3.616, 5.339, -13.879], [-2.014, 1.349, -13.607], [-6.0, 2.8, -11.947], [0.007, 4.167, -11.844], [-4.003, 4.161, -11.841], [-2.0, 2.837, -11.804], [-6.002, 1.32, -10.093], [-1.997, 1.306, -10.02], [0.007, 5.696, -9.994], [-4.004, 5.699, -9.998], [-6.001, 2.834, -8.036], [-2.0, 2.858, -8.006], [-7.994, 4.403, -7.989], [-4.008, 4.405, -7.991], [-4.002, 0.0, -6.003], [-6.003, 1.308, -6.003], [0.0, 0.0, -6.003], [-2.001, 1.308, -6.003], [-4.002, 4.406, -4.002], [-6.003, 2.857, -4.002], [0.0, 4.406, -4.002], [-2.001, 2.857, -4.002], [-4.002, 0.0, -2.001], [-6.003, 1.308, -2.001], [0.0, 0.0, -2.001], [-2.001, 1.308, -2.001], [-4.002, 4.406, 0.0], [-6.003, 2.857, 0.0], [0.0, 4.406, 0.0], [-2.001, 2.857, 0.0], [-4.002, 0.0, 2.001], [-6.003, 1.308, 2.001], [0.0, 0.0, 2.001], [-2.001, 1.308, 2.001], [-4.002, 4.406, 4.002], [-6.003, 2.857, 4.002], [0.0, 4.406, 4.002], [-2.001, 2.857, 4.002], [-4.002, 0.0, 6.003], [-6.003, 1.308, 6.003], [0.0, 0.0, 6.003], [-2.001, 1.308, 6.003], [-4.002, 4.404, 7.993], [-8.012, 4.402, 7.988], [-6.006, 2.856, 8.009], [-2.006, 2.838, 8.021], [-4.03, 5.693, 10.005], [-7.993, 5.693, 9.996], [-6.011, 1.318, 10.033], [-2.01, 1.292, 10.05], [-2.014, 2.863, 11.798], [-4.027, 4.169, 11.858], [-8.001, 4.171, 11.845], [-6.015, 2.798, 11.86], [-5.996, 1.25, 13.664], [-7.589, 5.198, 13.986], [-4.455, 5.188, 14.005], [-1.984, 1.751, 14.161], [-6.035, 3.923, 15.986], [-3.376, 3.543, 16.075], [-0.654, 3.518, 16.039], [-6.024, 1.085, 16.048], [-3.365, 0.623, 16.25], [-0.661, 0.61, 16.225], [-7.338, 2.217, 18.128], [-4.696, 2.192, 18.173], [-2.024, 2.14, 18.199], [-7.328, 5.008, 18.196], [-4.705, 4.986, 18.212], [-2.014, 4.959, 18.179], [-6.01, 0.732, 20.202], [-3.362, 0.738, 20.231], [-0.667, 0.742, 20.202], [-6.005, 3.576, 20.237], [-3.352, 3.59, 20.24], [-0.665, 3.595, 20.213], [-4.686, 5.048, 22.331], [-1.994, 5.005, 22.236], [-7.358, 5.04, 22.252], [-4.684, 2.172, 22.371], [-1.978, 2.123, 22.235], [-7.352, 2.174, 22.227]]}}, {"contact_face": "(110)", "contact_strains_percent": [1.2, 0.2], "area_angstrom2": 68.6, "formula": "Al52Ga18In17P39", "electron_barrier_eV": 0.87, "hole_barrier_eV": 0.87, "interface_energy_J_per_m2": 0.5, "k_mesh": [4, 4, 1], "largest_force_eV_per_angstrom": 0.065, "relaxation_settled": true, "thickest_mixed_layer_angstrom": 2.2, "contact_atoms": 52, "contact_atoms_over_3.6_angstrom_from_the_semiconductors": 29, "structure_from_the_learned_potential": {"lattice_angstrom": [[4.002, 5.714, 0.0], [-8.004, 5.714, 0.0], [2.571, 1.32, 38.089]], "species": ["Al", "Al", "Al", "Al", "Al", "Al", "Al", "Al", "Al", "Al", "Al", "Al", "Al", "Al", "Al", "Al", "Al", "P", "Al", "P", "P", "P", "P", "P", "Ga", "Ga", "Ga", "In", "In", "In", "P", "P", "P", "Ga", "P", "Ga", "P", "Ga", "P", "P", "In", "P", "In", "P", "In", "Ga", "P", "Ga", "P", "Ga", "P", "P", "In", "P", "In", "P", "In", "Ga", "P", "Ga", "P", "Ga", "P", "P", "In", "P", "In", "P", "In", "Ga", "P", "Ga", "P", "Ga", "P", "P", "P", "P", "In", "In", "In", "Ga", "Ga", "Ga", "P", "P", "P", "P", "P", "Al", "P", "Al", "Al", "In", "Al", "In", "Al", "Al", "Al", "Al", "Al", "Al", "Al", "Al", "Al", "Al", "Al", "Al", "Al", "Al", "Al", "Al", "Al", "Al", "Al", "Al", "Al", "Al", "Al", "Al", "Al", "Al", "Al", "Al", "Al", "Al"], "cartesian_positions_angstrom": [[-2.467, 7.105, -16.318], [-3.796, 10.956, -16.101], [-5.112, 6.183, -16.063], [0.192, 7.966, -15.99], [-1.038, 3.323, -15.982], [1.589, 4.416, -15.936], [-3.028, 4.597, -14.722], [-1.722, 9.467, -14.762], [-4.412, 8.528, -14.647], [0.979, 2.053, -14.606], [2.19, 6.877, -14.405], [-0.214, 5.263, -14.084], [-2.237, 6.997, -13.75], [-3.51, 11.114, -13.49], [-4.854, 6.019, -13.302], [-1.977, 2.734, -12.152], [-6.009, 8.457, -12.036], [0.013, 4.134, -11.938], [-1.975, 8.62, -11.769], [-3.968, 4.216, -11.825], [-4.054, 9.832, -11.616], [1.976, 7.059, -10.16], [-5.994, 7.002, -10.12], [-1.961, 6.998, -10.041], [0.028, 5.646, -10.035], [-4.04, 11.459, -9.895], [-3.962, 5.68, -9.933], [-2.0, 2.827, -8.058], [-6.0, 8.545, -8.045], [-1.992, 8.559, -8.014], [0.006, 4.392, -8.012], [-4.003, 10.116, -7.957], [-3.992, 4.394, -7.96], [-4.002, 5.714, -6.003], [-2.001, 7.021, -6.003], [4.002, 5.714, -6.003], [-6.003, 7.021, -6.003], [0.0, 5.714, -6.003], [2.001, 7.021, -6.003], [-4.002, 4.406, -4.002], [-2.001, 8.57, -4.002], [-4.002, 10.119, -4.002], [2.001, 2.857, -4.002], [0.0, 4.406, -4.002], [-2.001, 2.857, -4.002], [-4.002, 5.714, -2.001], [-2.001, 7.021, -2.001], [4.002, 5.714, -2.001], [-6.003, 7.021, -2.001], [0.0, 5.714, -2.001], [2.001, 7.021, -2.001], [-4.002, 4.406, 0.0], [-2.001, 8.57, 0.0], [-4.002, 10.119, 0.0], [2.001, 2.857, 0.0], [0.0, 4.406, 0.0], [-2.001, 2.857, 0.0], [-4.002, 5.714, 2.001], [-2.001, 7.021, 2.001], [4.002, 5.714, 2.001], [-6.003, 7.021, 2.001], [0.0, 5.714, 2.001], [2.001, 7.021, 2.001], [-4.002, 4.406, 4.002], [-2.001, 8.57, 4.002], [-4.002, 10.119, 4.002], [2.001, 2.857, 4.002], [0.0, 4.406, 4.002], [-2.001, 2.857, 4.002], [-4.002, 5.714, 6.003], [-2.001, 7.021, 6.003], [4.002, 5.714, 6.003], [-6.003, 7.021, 6.003], [0.0, 5.714, 6.003], [2.001, 7.021, 6.003], [-3.993, 4.385, 7.941], [-4.008, 10.116, 7.97], [-0.015, 4.395, 8.016], [-1.997, 8.557, 8.017], [-6.015, 8.562, 8.025], [-2.009, 2.81, 8.073], [-3.976, 5.675, 9.899], [-4.036, 11.432, 9.935], [0.006, 5.648, 10.044], [-5.999, 7.005, 10.058], [-1.989, 7.006, 10.058], [1.969, 7.026, 10.175], [-3.965, 4.222, 11.75], [-4.03, 9.888, 11.745], [-1.961, 8.659, 11.745], [-0.006, 4.035, 11.895], [-5.973, 8.446, 11.969], [-2.057, 2.714, 12.149], [-4.876, 6.216, 13.373], [-3.825, 11.23, 13.71], [-1.302, 7.311, 13.974], [-0.098, 4.87, 14.134], [1.958, 7.076, 14.554], [0.867, 2.238, 14.865], [-4.544, 8.908, 15.087], [-1.883, 9.894, 15.128], [-2.935, 5.141, 15.109], [1.489, 4.74, 16.276], [-1.136, 3.519, 16.282], [0.18, 8.412, 16.289], [-3.926, 11.377, 16.43], [-5.204, 6.564, 16.435], [-2.575, 7.507, 16.522], [-3.18, 5.085, 17.794], [0.81, 2.306, 17.787], [-1.872, 9.912, 17.83], [-0.521, 6.004, 17.746], [2.124, 7.004, 17.767], [-4.557, 8.986, 17.849], [0.119, 8.431, 19.075], [-3.854, 11.347, 19.244], [-2.53, 7.507, 19.228], [-1.205, 3.664, 19.198], [1.468, 4.639, 19.246], [-5.193, 6.574, 19.199], [-0.538, 6.007, 20.587], [-4.514, 8.966, 20.651], [-3.21, 5.135, 20.581], [2.152, 7.006, 20.6], [0.814, 2.297, 20.681], [-1.889, 9.908, 20.626]]}, "structure_relaxed_in_r2scan": {"lattice_angstrom": [[4.002, 5.714, 0.0], [-8.004, 5.714, 0.0], [2.624, 1.235, 38.071]], "species": ["Al", "Al", "Al", "Al", "Al", "Al", "Al", "Al", "Al", "Al", "Al", "Al", "Al", "Al", "Al", "Al", "Al", "P", "Al", "P", "P", "P", "P", "P", "Ga", "Ga", "Ga", "In", "In", "In", "P", "P", "P", "Ga", "P", "Ga", "P", "Ga", "P", "P", "In", "P", "In", "P", "In", "Ga", "P", "Ga", "P", "Ga", "P", "P", "In", "P", "In", "P", "In", "Ga", "P", "Ga", "P", "Ga", "P", "P", "In", "P", "In", "P", "In", "Ga", "P", "Ga", "P", "Ga", "P", "P", "P", "P", "In", "In", "In", "Ga", "Ga", "Ga", "P", "P", "P", "P", "P", "Al", "P", "Al", "Al", "In", "Al", "In", "Al", "Al", "Al", "Al", "Al", "Al", "Al", "Al", "Al", "Al", "Al", "Al", "Al", "Al", "Al", "Al", "Al", "Al", "Al", "Al", "Al", "Al", "Al", "Al", "Al", "Al", "Al", "Al", "Al", "Al"], "cartesian_positions_angstrom": [[-2.51, 7.16, -16.286], [-3.808, 10.981, -16.085], [-5.131, 6.201, -16.093], [0.151, 8.015, -16.032], [-1.008, 3.358, -16.03], [1.59, 4.425, -15.953], [-3.022, 4.629, -14.795], [-1.748, 9.476, -14.772], [-4.424, 8.533, -14.694], [1.0, 2.017, -14.644], [2.242, 6.916, -14.44], [-0.225, 5.266, -14.097], [-2.265, 6.978, -13.727], [-3.491, 11.09, -13.474], [-4.831, 5.982, -13.3], [-1.979, 2.753, -12.116], [-5.985, 8.438, -12.04], [0.028, 4.128, -11.962], [-1.975, 8.593, -11.725], [-3.988, 4.176, -11.788], [-4.035, 9.81, -11.608], [1.99, 7.042, -10.16], [-5.996, 7.011, -10.11], [-1.971, 6.97, -10.022], [0.032, 5.635, -10.045], [-4.024, 11.447, -9.899], [-3.983, 5.666, -9.929], [-1.999, 2.82, -8.067], [-6.002, 8.544, -8.046], [-1.99, 8.548, -8.016], [0.006, 4.392, -8.009], [-4.001, 10.109, -7.951], [-3.994, 4.386, -7.95], [-4.002, 5.714, -6.003], [-2.001, 7.021, -6.003], [4.002, 5.714, -6.003], [-6.003, 7.021, -6.003], [0.0, 5.714, -6.003], [2.001, 7.021, -6.003], [-4.002, 4.406, -4.002], [-2.001, 8.57, -4.002], [-4.002, 10.119, -4.002], [2.001, 2.857, -4.002], [0.0, 4.406, -4.002], [-2.001, 2.857, -4.002], [-4.002, 5.714, -2.001], [-2.001, 7.021, -2.001], [4.002, 5.714, -2.001], [-6.003, 7.021, -2.001], [0.0, 5.714, -2.001], [2.001, 7.021, -2.001], [-4.002, 4.406, 0.0], [-2.001, 8.57, 0.0], [-4.002, 10.119, 0.0], [2.001, 2.857, 0.0], [0.0, 4.406, 0.0], [-2.001, 2.857, 0.0], [-4.002, 5.714, 2.001], [-2.001, 7.021, 2.001], [4.002, 5.714, 2.001], [-6.003, 7.021, 2.001], [0.0, 5.714, 2.001], [2.001, 7.021, 2.001], [-4.002, 4.406, 4.002], [-2.001, 8.57, 4.002], [-4.002, 10.119, 4.002], [2.001, 2.857, 4.002], [0.0, 4.406, 4.002], [-2.001, 2.857, 4.002], [-4.002, 5.714, 6.003], [-2.001, 7.021, 6.003], [4.002, 5.714, 6.003], [-6.003, 7.021, 6.003], [0.0, 5.714, 6.003], [2.001, 7.021, 6.003], [-3.997, 4.39, 7.942], [-4.008, 10.12, 7.971], [-0.021, 4.401, 8.008], [-1.999, 8.556, 8.02], [-6.019, 8.568, 8.021], [-2.013, 2.811, 8.073], [-3.991, 5.69, 9.904], [-4.033, 11.447, 9.937], [-0.014, 5.656, 10.038], [-6.004, 7.026, 10.054], [-2.002, 7.023, 10.057], [1.957, 7.028, 10.164], [-3.992, 4.238, 11.754], [-4.037, 9.917, 11.75], [-1.984, 8.666, 11.765], [-0.013, 4.043, 11.874], [-5.976, 8.472, 11.951], [-2.067, 2.735, 12.114], [-4.867, 6.241, 13.371], [-3.872, 11.228, 13.74], [-1.363, 7.287, 13.994], [-0.022, 4.879, 14.107], [1.901, 7.073, 14.572], [0.853, 2.232, 14.93], [-4.563, 8.882, 15.114], [-1.886, 9.897, 15.123], [-2.93, 5.144, 15.14], [1.504, 4.71, 16.329], [-1.122, 3.57, 16.316], [0.165, 8.45, 16.317], [-3.889, 11.34, 16.469], [-5.199, 6.555, 16.454], [-2.576, 7.517, 16.553], [-3.172, 5.11, 17.823], [0.818, 2.281, 17.776], [-1.86, 9.903, 17.816], [-0.524, 6.033, 17.71], [2.13, 7.012, 17.711], [-4.54, 8.97, 17.843], [0.156, 8.426, 19.084], [-3.846, 11.332, 19.252], [-2.511, 7.499, 19.228], [-1.188, 3.635, 19.175], [1.484, 4.605, 19.235], [-5.191, 6.546, 19.201], [-0.507, 6.01, 20.553], [-4.496, 8.917, 20.634], [-3.186, 5.081, 20.592], [2.179, 6.998, 20.595], [0.838, 2.249, 20.696], [-1.87, 9.881, 20.612]]}}], "notes_on_the_results": {"notes": ["in cells 1, 2 and 3 the two interfaces together are rich in the semiconductor's anions, as the search could choose among a face's endings and add atoms; a real contact with fewer to draw on could have another barrier", "in all of its cells the two crystals have mixed, so the interface isn't abrupt: the barrier there is that of the mixed layer found, and not of the contact's own crystal and face, and the interface energy includes the heat of that reaction, as far as this thin cell and short search let it go", "the search could add or remove atoms at the chemical potentials given, as if from a reservoir, and the interface energy includes what that gained; had the two crystals been their only source, with pure elements left over or the alloy's proportions shifted, the same cells would give 0.50 J/m², or less if those elements reacted in turn"]}, "run_times": ["structure search with the learned potential PET-MAD, 6 runs (84 to 178 atoms): 395 to 747 s each on 16 vCPUs (AMD EPYC, Intel Xeon).", "r²SCAN relaxation in our DFT code, 3 runs (84 to 126 atoms): 45 to 151 s each on 16 vCPUs (AMD EPYC, Intel Xeon).", "r²SCAN single point in our DFT code (84 atoms): 355 s on 16 vCPUs (Intel Xeon).", "r²SCAN single point in our DFT code, 2 runs (90 to 126 atoms): 75 to 86 s each on 16 vCPUs (AMD EPYC)."]}